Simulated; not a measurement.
{"formula": "Ca2CoSn8", "space_group": "P4/mmm", "property": "electric field gradients and quadrupole couplings", "method": {"name": "r²SCAN", "program": "dft", "known_error": "In our tests on 74 crystals, none a known magnet or with a U, 83 quadrupole couplings lay typically 10% from the measured ones, but small ones can be far off, and in four salts with nearly degenerate d orbitals Fe's Mössbauer splittings were mostly 1.6 to 3 times too large."}, "notes": ["The gradients are for atoms at rest. Vzz is the tensor's principal value of largest size. A coupling is the size of eQVzz/h, for the isotope's tabulated quadrupole moment Q (Stone, IAEA, INDC(NDS)-0833, 2021). A site's number counts its element's sites in the structure's order.", "Spin–orbit coupling is left out, which can move the gradients at and beside Sn. In our tests it moved some heavy elements' by next to nothing, and Bi's in Bi₂Se₃ by over half.", "The gradients are those of the magnetic state, whose order, uneven filling of the orbitals or slight distortion can give a site a gradient or an asymmetry that the structure's symmetry forbids. Where it makes a site's atoms differ, the largest is given. An NQR line leaves out the hyperfine field of that order, which would split it.", "The remaining notes are on the crystal's structure and ground state.", "r²SCAN puts the magnetic metals Cr, Fe and Co too low in energy beside many of their compounds, so one that has been made can seem unstable, most of all where that element is among its competing phases. r²SCAN puts grey tin, the reference for Sn, about 0.1 eV per atom too far below white tin, the metal (against the real difference in Mehl et al., arXiv:2010.07168). So a metal's formation energy can be about 0.1 eV too high for each Sn atom, as our fit to measured intermetallics also finds, with a wide scatter. That changes its energy above the hull only where elemental Sn is a competing phase."], "caution": "Some of these results are doubtful; see the notes after them.", "structure": {"cell": {"a": 4.629, "c": 12.587}, "sites": [["Ca", "2g", 0, 0, 0.3036], ["Co", "1a", 0, 0, 0], ["Sn", "2e", 0, 0.5, 0.5], ["Sn", "2h", 0.5, 0.5, 0.3066], ["Sn", "4i", 0, 0.5, 0.1166]], "relaxed_in": "r²SCAN", "starting_structure": "a calculated one from the Alexandria database"}, "values": {"sites": {"Ca": {"Vzz_1e21_V_per_m2": 0.61, "asymmetry": 0.0, "isotope": "43Ca", "quadrupole_coupling_size_MHz": 0.604, "highest_NQR_line_MHz": 0.129}, "Co": {"Vzz_1e21_V_per_m2": 0.18, "asymmetry": 0.0, "Vzz_axis": "along c", "isotope": "59Co", "quadrupole_coupling_size_MHz": 1.78, "highest_NQR_line_MHz": 0.381}, "Sn1": {"Vzz_1e21_V_per_m2": 10.5, "asymmetry": 0.12}, "Sn2": {"Vzz_1e21_V_per_m2": 15.6, "asymmetry": 0.0}, "Sn3": {"Vzz_1e21_V_per_m2": 16.4, "asymmetry": 0.17}}}, "ground_state": {"method": "r²SCAN", "program": "dft", "energy_above_hull_meV_per_atom": 94, "magnetic_order": "antiferromagnetic", "kind_of_order_is_decided_in_this_method": false}, "notes_on_the_results": {"notes": ["At Co, a coarser mesh of k-points changes the gradient by 22%.", "By Löwdin's projections, Co's d orbitals hold 8.05 electrons, and dxy + dx²−y² − (dxz + dyz)/2 − dz² is −0.04, with z along the axis of Vzz. These counts move charge from anions to cations, so they compare only between sites with like neighbours, and to about 0.03 electron. A positive imbalance makes Vzz more positive, but uneven p orbitals, which aren't counted, often outweigh it.", "At Ca, Sn1, Sn2 and Sn3, a coarser mesh of k-points may change the gradient by up to a quarter, or by 0.04 × 10²¹ V/m² where it is small.", "The remaining notes are on the crystal's structure and ground state.", "The magnetic order is undecided, since the lowest states are too close to rank with confidence. Only some starts reach its moments, and DFT often gives such a metal moments that the real one lacks, so this one's may not be real."]}, "run_times": {"this_property": ["r²SCAN single point with electric field gradients, 2 runs (22 atoms, spin-polarised): 80 s (162 k-points) and 1.9 min (392 k-points) on 16 vCPUs (AMD EPYC).", "r²SCAN single point (22 atoms, 196 k-points, spin-polarised): 76 s on 16 vCPUs (AMD EPYC).", "Together these used 72 vCPU-minutes."]}}